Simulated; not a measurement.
{"material": "amorphous SiO₂/largely crystalline HfO₂ with an oxide layer of 75% P and 25% Zr", "family": "dipole layers between amorphous silica and largely crystalline hafnia", "design": {"dopant": "Zr", "codopant": "P", "share": 75}, "added_cations_1e14_per_cm2": {"P": 5.44, "Zr": 1.81}, "method": "Learned potentials made this structure. NEP89 quenched the two films, and PET-MAD relaxed them, and then, with every mass set to 25 u, melted the middle of the stack at 5000 K, held it at 3200 K for 4.5 ps, cooled it to 1400 K in 9 ps and then to 100 K, and relaxed it. r²SCAN at 500 eV (PAW, Γ point, dipole correction) then relaxed it for up to 12 steps, towards 0.12 eV/Å. Atoms tagged 0 stayed where the potentials put them, and those tagged 2 moved as one body. The undoped stacks' and crystalline oxides' values were calculated beforehand in the DFT code, with the same PAW files. A threshold shift is the vacuum step of a blank, which is the same stack with a layer of HfO₂, less this stack's. In trials with P alone, no chain of bonds joined the silica to the hafnia in 3 of 16 cells. The shift of such a cell is that of two separate faces with the oxide between them, and not of a bonded gate stack.", "check_against_measurements": "This method missed its check: for six elements, differences between mean shifts were 0.32 V off, where 0.25 was allowed and predicting no change gives 0.44. That supports a large change's direction, and not its size. The other quantities are unchecked. No measured shift was compared for P. No measured shift was compared for Zr.", "limits": "There is no silicon channel, gate metal or fixed charge, and the layer was put at the interface by hand. The potentials have no explicit long-range electrostatics. PET-MAD's energies favour large dipoles more than r²SCAN's do, so it probably exaggerates differences between layers. The slab's free faces can set its gap. The melt's height is fixed by an assumed volume for each oxide, which the added thickness mostly repeats.", "note": "This is one small glass. Its step scatters from glass to glass by 0.6 to 1.2 V, depending on the layer, so only the mean of many is a prediction. A state's shares are as the DFT code divides it among the atoms, and another division would give other shares.", "zero_of_the_shifts": "The blank only adds HfO₂ to HfO₂, which should shift nothing, yet its vacuum step lies 0.26 ± 0.05 V from that of the stack with no layer, for an unknown cause. So the zero of these shifts is unsure by about that much, and those from the blank were mostly more negative than the measured ones.", "threshold_shift_of_all_cells_V": {"mean": -0.471, "standard_error": 0.108, "cells": 128, "mean_from_the_stack_with_no_layer": -0.206}, "r2SCAN": {"vacuum_step_hafnia_less_silica_eV": 0.2, "slab_gap_eV": 3.559, "highest_filled_state_shares": {"Si": 0.0, "O": 0.95, "Hf": 0.05, "P": 0.0, "Zr": 0.0}, "lowest_empty_state_shares": {"Si": 0.0, "O": 0.32, "Hf": 0.08, "P": 0.02, "Zr": 0.57}, "threshold_shift_V": -1.801, "largest_force_left_eV_per_angstrom": 0.079, "dopants": {"P": {"effective_coordination_number": 3.91, "oxygen_bond_angstrom": 1.534, "share_of_its_oxygens_on_Si": 0.17, "share_of_its_oxygens_on_Hf": 0.52}, "Zr": {"effective_coordination_number": 4.95, "oxygen_bond_angstrom": 2.055, "share_of_its_oxygens_on_Si": 0.0, "share_of_its_oxygens_on_Hf": 0.5}}, "Si_O_Si_bridges": 45, "oxygens_on_one_Si": 6, "O_O_bonds": 0}, "structure_from_the_learned_potentials": {"cell_angstrom": [10.5, 10.5, 30.0], "elements": "Si Si Si Si O Si O O O O O O O O Si O Si O O O O Si Si O Si O Si Si O Si O Si O O Si O O Si Si O Si O O O Si O Si O O O O O O O O Si O O O Si O O O O O O Si O O O Si O O O O Hf Hf Hf O O Hf O Hf O Hf O O Hf O O Hf Hf O O Hf Hf O O Hf Hf O O O O Hf O O Hf O Hf O O Hf O O O O O O O Hf O O O O Hf Hf O O O O O Hf Hf O O O O O O O O Hf Hf O O O P O P O O O P P P O O O O O O P O O Zr Zr O O O O", "tags": "101101010100101010011001100100000010100100011100110111110010110101011110122222222111122111122121111111221112212121212212111211212211122212122222111111111111111111111111111", "positions_angstrom": [[4.848, 9.675, 12.965], [0.029, 0.477, 6.233], [4.13, 1.13, 10.991], [1.314, 0.967, 9.841], [0.359, 4.674, 5.594], [8.874, 1.529, 10.366], [9.82, 3.483, 7.616], [8.14, 1.17, 11.789], [0.684, 6.24, 7.803], [6.478, 9.559, 12.721], [0.181, 1.954, 5.581], [3.672, 9.9, 7.885], [10.037, 7.486, 10.249], [10.15, 7.222, 5.605], [4.427, 3.864, 9.532], [7.643, 7.976, 5.683], [10.296, 6.202, 9.211], [6.54, 6.491, 7.481], [8.519, 3.264, 5.313], [4.772, 10.414, 10.112], [8.216, 0.303, 14.147], [5.299, 6.483, 8.493], [2.772, 0.63, 7.284], [3.735, 3.765, 13.721], [7.974, 10.252, 12.603], [7.267, 3.893, 7.535], [9.726, 9.904, 8.754], [1.945, 5.006, 11.007], [4.418, 3.445, 7.984], [9.18, 8.419, 6.109], [9.658, 9.838, 5.434], [4.358, 3.107, 6.414], [4.987, 6.878, 5.402], [2.139, 1.494, 8.512], [9.727, 6.736, 14.537], [1.559, 10.446, 6.441], [3.987, 8.543, 12.188], [0.732, 6.16, 6.173], [6.57, 6.749, 5.892], [5.255, 7.99, 9.113], [3.713, 6.039, 6.065], [9.44, 8.628, 7.728], [3.912, 6.239, 7.669], [4.763, 2.555, 10.487], [4.161, 9.181, 9.243], [1.224, 8.568, 11.993], [8.556, 4.02, 8.49], [9.779, 0.637, 7.678], [4.487, 0.706, 12.529], [10.094, 6.758, 12.923], [2.232, 6.563, 5.672], [0.007, 1.763, 10.407], [5.353, 5.239, 9.587], [9.099, 9.166, 12.144], [8.323, 2.93, 9.718], [10.204, 7.989, 11.835], [7.074, 5.351, 5.242], [8.817, 5.601, 8.813], [7.762, 6.594, 16.813], [9.993, 3.36, 6.005], [0.558, 5.168, 10.213], [2.495, 1.038, 10.95], [3.708, 4.437, 5.717], [0.675, 9.978, 9.498], [3.584, 1.677, 6.325], [2.583, 6.392, 11.525], [7.146, 3.866, 5.911], [2.943, 4.259, 10.017], [2.859, 8.485, 9.914], [8.566, 0.037, 9.688], [2.647, 8.015, 11.444], [5.812, 2.971, 5.68], [1.008, 5.565, 21.03], [0.77, 6.688, 24.705], [7.774, 6.688, 24.698], [4.273, 0.069, 23.227], [6.022, 2.734, 24.328], [7.773, 0.071, 23.229], [6.023, 4.204, 22.935], [9.525, 6.733, 22.742], [9.522, 2.734, 24.334], [5.52, 7.776, 15.888], [1.898, 5.79, 16.52], [4.288, 8.014, 20.418], [2.532, 1.411, 20.38], [6.024, 6.732, 22.742], [9.524, 4.205, 22.944], [6.058, 1.453, 20.617], [1.748, 10.494, 15.036], [8.439, 9.339, 17.308], [7.427, 8.459, 16.007], [7.773, 5.319, 23.225], [7.769, 3.882, 24.755], [0.654, 4.407, 17.475], [0.773, 5.321, 23.23], [9.758, 2.699, 17.371], [3.699, 4.706, 16.604], [9.32, 1.277, 18.739], [1.04, 4.342, 19.55], [4.32, 4.33, 18.602], [7.698, 2.828, 20.922], [7.863, 0.332, 21.016], [2.52, 1.485, 22.745], [2.522, 9.457, 22.944], [9.443, 1.92, 20.675], [3.711, 1.301, 18.765], [6.342, 0.47, 18.82], [0.771, 0.072, 23.231], [6.025, 1.482, 22.745], [7.441, 4.309, 19.56], [2.519, 6.736, 22.747], [9.488, 3.727, 19.326], [4.273, 5.32, 23.226], [7.558, 5.541, 21.009], [4.274, 6.686, 24.701], [4.256, 5.48, 21.059], [9.522, 9.456, 22.939], [4.274, 3.879, 24.753], [4.271, 0.626, 21.147], [6.024, 9.454, 22.938], [5.908, 6.906, 20.592], [7.117, 8.208, 19.771], [8.875, 5.313, 14.959], [0.772, 1.439, 24.706], [9.955, 9.157, 19.501], [8.054, 9.762, 19.168], [2.523, 2.733, 24.331], [0.826, 2.628, 20.668], [7.771, 9.13, 24.755], [0.77, 9.131, 24.756], [1.715, 10.404, 19.093], [5.882, 5.608, 18.899], [2.751, 6.815, 20.639], [2.522, 7.984, 24.332], [4.273, 9.128, 24.755], [0.773, 3.882, 24.758], [0.387, 6.81, 15.632], [7.773, 1.439, 24.704], [0.615, 0.186, 21.124], [4.272, 1.437, 24.7], [2.523, 4.206, 22.942], [9.522, 1.485, 22.748], [6.023, 7.982, 24.328], [9.522, 7.983, 24.328], [1.66, 4.734, 14.74], [1.687, 2.321, 14.062], [2.53, 5.854, 18.705], [0.803, 9.579, 19.997], [8.182, 4.207, 17.192], [7.804, 5.254, 16.108], [5.65, 3.212, 19.74], [5.356, 2.882, 17.24], [8.46, 1.807, 16.057], [7.402, 1.14, 15.197], [4.17, 8.492, 15.784], [2.212, 3.754, 13.737], [6.412, 2.14, 14.613], [3.053, 7.47, 15.777], [8.638, 7.926, 14.602], [6.555, 0.063, 15.928], [1.661, 4.045, 12.319], [4.032, 9.492, 16.923], [1.945, 1.387, 15.417], [0.916, 1.958, 16.435], [2.846, 3.393, 19.635], [4.847, 0.822, 17.401], [4.946, 3.523, 15.417], [4.35, 9.394, 14.492], [1.468, 8.365, 20.574], [3.419, 1.798, 15.815], [6.476, 4.885, 15.448]]}, "structure_after_r2SCAN": {"cell_angstrom": [10.5, 10.5, 30.0], "elements": "Si Si Si Si O Si O O O O O O O O Si O Si O O O O Si Si O Si O Si Si O Si O Si O O Si O O Si Si O Si O O O Si O Si O O O O O O O O Si O O O Si O O O O O O Si O O O Si O O O O Hf Hf Hf O O Hf O Hf O Hf O O Hf O O Hf Hf O O Hf Hf O O Hf Hf O O O O Hf O O Hf O Hf O O Hf O O O O O O O Hf O O O O Hf Hf O O O O O Hf Hf O O O O O O O O Hf Hf O O O P O P O O O P P P O O O O O O P O O Zr Zr O O O O", "tags": "101101010100101010011001100100000010100100011100110111110010110101011110122222222111122111122121111111221112212121212212111211212211122212122222111111111111111111111111111", "positions_angstrom": [[4.955, 9.787, 12.976], [0.029, 0.477, 6.233], [4.168, 1.167, 10.965], [1.335, 0.958, 9.846], [0.359, 4.674, 5.594], [8.902, 1.554, 10.353], [9.82, 3.483, 7.616], [8.183, 1.237, 11.775], [0.684, 6.24, 7.803], [6.578, 9.64, 12.703], [0.181, 1.954, 5.581], [3.672, 9.9, 7.885], [10.072, 7.56, 10.186], [10.15, 7.222, 5.605], [4.423, 3.906, 9.518], [7.643, 7.976, 5.683], [10.297, 6.226, 9.211], [6.54, 6.491, 7.481], [8.519, 3.264, 5.313], [4.841, 10.471, 10.072], [8.398, 0.38, 14.115], [5.299, 6.483, 8.493], [2.772, 0.63, 7.284], [3.973, 3.949, 13.609], [8.07, 10.323, 12.591], [7.267, 3.893, 7.535], [9.726, 9.904, 8.754], [1.993, 5.107, 10.994], [4.418, 3.445, 7.984], [9.18, 8.419, 6.109], [9.658, 9.838, 5.434], [4.358, 3.107, 6.414], [4.987, 6.878, 5.402], [2.139, 1.494, 8.512], [9.987, 6.924, 14.454], [1.559, 10.446, 6.441], [4.042, 8.643, 12.258], [0.732, 6.16, 6.173], [6.57, 6.749, 5.892], [5.28, 8.003, 9.093], [3.713, 6.039, 6.065], [9.44, 8.628, 7.728], [3.912, 6.239, 7.669], [4.746, 2.612, 10.472], [4.218, 9.221, 9.239], [1.284, 8.696, 11.95], [8.556, 4.02, 8.49], [9.779, 0.637, 7.678], [4.583, 0.793, 12.488], [10.231, 6.843, 12.821], [2.232, 6.563, 5.672], [0.034, 1.774, 10.39], [5.386, 5.251, 9.581], [9.172, 9.251, 12.056], [8.335, 2.946, 9.714], [10.282, 8.085, 11.764], [7.074, 5.351, 5.242], [8.817, 5.601, 8.813], [8.073, 6.854, 16.722], [9.993, 3.36, 6.005], [0.575, 5.24, 10.244], [2.535, 1.017, 10.934], [3.708, 4.437, 5.717], [0.682, 9.982, 9.486], [3.584, 1.677, 6.325], [2.64, 6.489, 11.52], [7.146, 3.866, 5.911], [2.95, 4.372, 9.952], [2.929, 8.565, 9.95], [8.572, 0.066, 9.673], [2.72, 8.111, 11.482], [5.812, 2.971, 5.68], [1.365, 5.989, 20.903], [1.148, 7.125, 24.588], [8.151, 7.124, 24.581], [4.651, 0.506, 23.11], [6.4, 3.17, 24.211], [8.15, 0.507, 23.112], [6.4, 4.641, 22.818], [9.902, 7.169, 22.625], [9.899, 3.17, 24.217], [5.825, 8.083, 15.945], [2.204, 6.058, 16.43], [4.657, 8.394, 20.221], [2.892, 1.847, 20.321], [6.402, 7.168, 22.625], [9.901, 4.641, 22.826], [6.423, 1.843, 20.509], [2.044, 10.698, 15.126], [8.806, 9.62, 17.203], [7.756, 8.743, 15.948], [8.151, 5.755, 23.108], [8.146, 4.318, 24.638], [0.951, 4.723, 17.374], [1.151, 5.757, 23.113], [10.068, 3.015, 17.265], [4.0, 4.977, 16.488], [9.641, 1.647, 18.632], [1.373, 4.732, 19.456], [4.676, 4.692, 18.506], [8.045, 3.224, 20.826], [8.247, 0.73, 20.897], [2.897, 1.921, 22.628], [2.899, 9.894, 22.827], [9.791, 2.325, 20.581], [4.12, 1.712, 18.74], [6.725, 0.842, 18.726], [1.148, 0.508, 23.113], [6.402, 1.918, 22.628], [7.794, 4.697, 19.473], [2.896, 7.172, 22.63], [9.824, 4.105, 19.219], [4.65, 5.756, 23.109], [7.922, 5.95, 20.892], [4.652, 7.122, 24.583], [4.618, 5.886, 20.928], [9.899, 9.892, 22.822], [4.651, 4.315, 24.636], [4.643, 1.029, 21.053], [6.401, 9.89, 22.821], [6.263, 7.296, 20.469], [7.492, 8.583, 19.645], [9.17, 5.508, 14.902], [1.15, 1.875, 24.588], [10.342, 9.57, 19.38], [8.424, 10.137, 19.059], [2.9, 3.17, 24.213], [1.168, 3.05, 20.591], [8.149, 9.566, 24.638], [1.147, 9.568, 24.639], [2.037, 10.914, 18.939], [6.231, 5.976, 18.775], [3.108, 7.222, 20.511], [2.899, 8.42, 24.215], [4.651, 9.565, 24.637], [1.15, 4.318, 24.641], [0.711, 7.049, 15.461], [8.15, 1.875, 24.587], [0.99, 0.599, 21.003], [4.649, 1.873, 24.582], [2.9, 4.642, 22.824], [9.9, 1.921, 22.631], [6.401, 8.418, 24.211], [9.899, 8.419, 24.211], [1.934, 4.921, 14.675], [1.962, 2.474, 14.04], [2.858, 6.197, 18.576], [1.187, 10.031, 19.844], [8.436, 4.453, 17.095], [8.073, 5.509, 16.023], [6.008, 3.593, 19.618], [5.701, 3.188, 17.114], [8.817, 2.051, 15.891], [7.689, 1.378, 15.132], [4.461, 8.769, 15.859], [2.453, 3.912, 13.693], [6.72, 2.373, 14.509], [3.352, 7.747, 15.837], [8.916, 8.129, 14.526], [6.84, 0.36, 15.937], [1.805, 4.134, 12.297], [4.326, 9.791, 16.972], [2.253, 1.607, 15.426], [1.254, 2.252, 16.421], [3.187, 3.789, 19.552], [5.181, 1.135, 17.364], [5.237, 3.796, 15.32], [4.574, 9.618, 14.529], [1.913, 8.832, 20.375], [3.728, 2.05, 15.771], [6.752, 5.177, 15.333]]}, "run_times": ["melt and quench of 2 cells with the learned potential PET-MAD, 64 runs (171 atoms): 2,041 to 5,690 s each on 4 vCPUs (AMD EPYC, Intel Xeon).", "r²SCAN relaxation, 128 runs (171 atoms): 149 to 889 s each on 16 vCPUs (AMD EPYC, Intel Xeon).", "HSE06 single point, 4 runs (171 atoms): 454 to 640 s each on 16 vCPUs (AMD EPYC, Intel Xeon)."]}